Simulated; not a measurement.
{"formula": "CoAsS", "space_group": "Pmn2_1", "property": "doping limits", "method": {"name": "r²SCAN supercells of the charged native defects, at one k-point, corrected for their size, and set against HSE06's band edges", "program": "VASP 6.6.1, with our DFT code for the band edges and the permittivity, and pydefect 0.10.1 for the correction", "known_error": "Where two crystals' limits differed by 0.75 eV or more, the one with the lower value had reached the higher measured carrier density in 26 of 26 p-type pairs, mostly against three oxides, and 36 of 47 n-type ones, and in wide gaps the limits can be too hopeful by 0.7 eV or more."}, "notes": ["A limit is the Fermi level at which the first of these native defects costs nothing, and says nothing of whether a dopant dissolves or is shallow."], "caution": "The crystal's structure or ground state is in some doubt; see the notes after the results.", "values": {"host_band_gap_eV": 0.82, "p_type_limit_above_valence_band_eV": -0.73, "n_type_limit_below_conduction_band_eV": -0.29, "growth_for_these_limits": "the best for each doping"}, "structure": {"cell": {"a": 3.467, "b": 4.585, "c": 5.546}, "sites": [["Co", "2a", 0, 0.2388, 0], ["As", "2a", 0, 0.4585, 0.3758], ["S", "2a", 0, 0.0512, 0.6258]], "relaxed_in": "r²SCAN", "starting_structure": "a measured one from the Crystallography Open Database"}, "ground_state": {"method": "r²SCAN", "program": "our DFT code", "energy_above_hull_meV_per_atom": 0, "magnetic_order": "none"}, "notes_on_the_results": {"notes": ["The limits are from vacancies of Co, As and S; the vacancy of a whole AsS group; interstitial Co, As and S; the antisites Co on As, Co on S, As on Co, As on S, S on Co and S on As. Net charges are in brackets, with any spin. The elements' usual charges are no guide here, so each is taken with its electrons paired at growing charges of both signs, up to one that is too great for it, and beyond 4 only as far as its ions' full charges lead. Unpaired electrons are tried where one of those states has a level for them. A listed state needn't be the defect's stable one anywhere in the gap, and at a high charge may include carriers that the host traps beside it. High spins are tried on an added Co atom, but seldom on those around a defect. A defect that rebuilds its bonds in a way that wasn't calculated may cost less, which would make a limit too hopeful. No group was calculated as an interstitial. The supercell has 60 atoms, and its images lie 10.0 Å apart. There, at one mean-value k-point, away from Γ, VASP relaxed 207 defect structures with PBEsol, and then, with r²SCAN, each defect's best at each charge that it held. A relaxation stops, often at its first step in the second functional, once it is predicted to gain under 4 meV more in the first or 8 meV in the second, and that gain is counted. One that runs out of steps may have up to 50 meV left. The size correction (after Kumagai and Oba) uses a static permittivity of 20 to 23 by axis. That permittivity may not be converged.", "Aligned by the mean electrostatic potential, HSE06's valence-band top lies 0.28 eV below r²SCAN's, and its conduction-band bottom 0.50 eV above r²SCAN's, whose gap is 0.05 eV with the supercell's settings. Since its bands meet or nearly do, r²SCAN's edges needn't be the same states as HSE06's, so whatever rests on them is rough. HSE06 may make the gap of a non-magnetic compound of Co far too wide, as it does that of pyrite, FeS₂, by over 1 eV, and the limits then too deep. The chemical potentials are bounded by the crystal's competing phases, calculated in our DFT code with r²SCAN at 0 K. Any lower form of its own formula is ignored.", "p-type limit: −0.73 eV, counted from the valence-band top into the gap, and so inside the band. Only with the Fermi level there would S on As (+) cost nothing. This is in the growth that favours p-type doping most, with chemical potentials, counted from the elements at 0 K, of −0.22 eV for Co, −0.31 eV for As and −0.92 eV for S, in equilibrium with solid CoAs₃ from the Materials Project and solid CoAs₂ from the Materials Project.", "In that growth, with the Fermi level at the valence-band top, the formation energies, in the order in which the donors would pin it, are 0.73 eV for S on As (+), 3.41 eV for interstitial Co (3+), 2.66 eV for As on Co (2+), 2.72 eV for interstitial Co (2+, spin 1/2), 4.99 eV for S on Co (3+), 9.14 eV for interstitial As (5+), 5.93 eV for Co on As (3+, spin 1/2), 4.01 eV for Co on As (2+), 8.11 eV for interstitial As (4+, spin 1/2), 4.20 eV for S on Co (2+, spin 1/2), 6.40 eV for Co on S (3+), 4.35 eV for Co on S (2+, spin 3/2), 6.89 eV for interstitial As (3+), 2.51 eV for interstitial Co (+), 2.80 eV for As on Co (+, spin 1/2), 5.64 eV for interstitial S (2+), 2.93 eV for Co on As (+, spin 3/2), 3.10 eV for Co on S (+, spin 1), 6.26 eV for interstitial As (2+, spin 1/2), 3.61 eV for S on Co (+), 3.62 eV for the As vacancy (+), 4.32 eV for the Co vacancy (+), 4.58 eV for the AsS vacancy (+), 5.27 eV for interstitial S (+, spin 1/2) and 5.47 eV for interstitial As (+). Where a defect costs more at a greater charge, by these energies it never takes that charge with the Fermi level in the gap. S on As (+) has 3 Co at 2.26 Å and 1 S at 2.29 Å, where As had 3 Co at 2.32 Å and 1 S at 2.33 Å.", "n-type limit: −0.29 eV, counted from the conduction-band bottom into the gap, and so inside the band. Only with the Fermi level there would As on S (−) cost nothing. By HSE06's edges that is too near the edge to tell whether n-type doping is hindered. This is in the growth that favours n-type doping most, with chemical potentials, counted from the elements at 0 K, of −1.10 eV for Co, −0.21 eV for As and −0.14 eV for S, in equilibrium with solid As₂S₃ from the Materials Project and solid CoS₂ from the Materials Project.", "In that growth, with the Fermi level at the conduction-band bottom, the formation energies, in the order in which the acceptors would pin it, are 0.29 eV for As on S (−), 1.12 eV for the Co vacancy (2−, spin 1/2), 1.18 eV for the As vacancy (2−, spin 1/2), 1.89 eV for the Co vacancy (3−), 3.36 eV for the As vacancy (4−, spin 1/2), 2.88 eV for the As vacancy (3−), 3.27 eV for the S vacancy (3−, spin 1/2), 4.51 eV for Co on As (4−), 3.73 eV for Co on As (3−, spin 1/2), 3.78 eV for the AsS vacancy (3−, spin 2), 5.10 eV for the AsS vacancy (4−, spin 1/2), 2.55 eV for Co on As (2−, spin 1), 2.78 eV for the S vacancy (2−, spin 1), 1.52 eV for the Co vacancy (−, spin 1), 3.34 eV for the AsS vacancy (2−, spin 3/2), 2.17 eV for the As vacancy (−, spin 1), 4.63 eV for Co on S (2−, spin 3/2), 2.59 eV for the S vacancy (−, spin 1/2), 2.84 eV for Co on As (−, spin 1/2), 3.25 eV for interstitial Co (−), 3.88 eV for Co on S (−), 4.00 eV for the AsS vacancy (−, spin 1) and 5.78 eV for interstitial As (−). Where a defect costs more at a greater charge, by these energies it never takes that charge with the Fermi level in the gap. As on S (−) has 3 Co at 2.31 to 2.34 Å and 1 As at 2.39 Å, where S had 3 Co at 2.25 to 2.29 Å and 1 As at 2.33 Å.", "The Co vacancy (3+), the Co vacancy (2+), the As vacancy (3+), the As vacancy (2+), the S vacancy (2+), the S vacancy (+), the AsS vacancy (3+), the AsS vacancy (2+), interstitial S (4+), interstitial S (3+), Co on As (4+), Co on S (5+), Co on S (4+), As on Co (4+), As on Co (3+), As on S (+), S on As (3+) and S on As (2+) are left out, since each doesn't hold that charge here, and takes electrons from the valence band or from distant atoms. The As vacancy (5−), the S vacancy (4−), interstitial Co (3−), interstitial Co (2−), interstitial As (3−), interstitial As (2−), interstitial S (2−), interstitial S (−), Co on S (3−), As on Co (2−), As on Co (−), As on S (3−), As on S (2−), S on Co (−) and S on As (−) are left out, since each doesn't hold that charge here, and gives electrons to the conduction band or to distant atoms. Whether a defect holds a charge was tested only in PBEsol or r²SCAN, so a state that is left out might be held with the Fermi level between r²SCAN's band edge and HSE06's. Both limits lie beyond r²SCAN's own band edges, so such a state could pin the Fermi level sooner. A hole or an electron in a wide orbital that is made of a band's own states is taken to move with that band's edge from r²SCAN to HSE06. The formation energies above include that change, which is 1.11 eV for the Co vacancy (+), 0.55 eV for the As vacancy (+), 0.55 eV for the AsS vacancy (+), 0.55 eV for interstitial As (3+), 1.11 eV for interstitial As (5+), 0.28 eV for interstitial As (2+, spin 1/2), 0.83 eV for interstitial As (4+, spin 1/2), 0.55 eV for Co on As (2+), 0.55 eV for Co on As (3+, spin 1/2), 0.28 eV for Co on S (+, spin 1), 1.11 eV for Co on S (3+), 0.28 eV for Co on S (2+, spin 3/2), 0.55 eV for S on Co (3+), 0.28 eV for S on Co (2+, spin 1/2), 0.99 eV for the Co vacancy (3−), 0.28 eV for the As vacancy (−, spin 1), 0.99 eV for the As vacancy (3−), 1.49 eV for the As vacancy (4−, spin 1/2), 0.50 eV for the S vacancy (2−, spin 1), 0.99 eV for the S vacancy (3−, spin 1/2), 0.50 eV for the AsS vacancy (3−, spin 2), 1.49 eV for the AsS vacancy (4−, spin 1/2) and 0.99 eV for Co on S (2−, spin 3/2). Far inside a band, a charge state that wasn't calculated can form first. So may one that the defect doesn't hold at the band's edge. Such a limit can therefore be too hopeful, by up to about 1 eV.", "The remaining notes are on the crystal's structure and ground state.", "The crystal's relaxation began in space group P2_1 with 6 atoms in the primitive cell, and ended within 0.03 Å of the higher symmetry of space group Pmn2_1.", "In r²SCAN, a gap as narrow as this crystal's is often half the real one, or less."]}, "run_times": {"this_property": ["Our DFT code, r²SCAN single point (6 atoms, 96 k-points): 7 s on 4 vCPUs (AMD EPYC).", "Our DFT code, HSE06 single point with band energies (6 atoms, 192 k-points, bands at 5 k-points): 79 s on 16 vCPUs (AMD EPYC).", "Our DFT code, HSE06 single point (6 atoms, 192 k-points): 46 s on 16 vCPUs (AMD EPYC).", "Our DFT code, r²SCAN single point with band energies (6 atoms, 250 k-points, bands at 4 k-points): 9 s on 4 vCPUs (AMD EPYC).", "Our DFT code, r²SCAN DFPT Γ-point phonons, permittivity and Born charges with their ground state (6 atoms, 240 k-points, further k-points of its own for the field's response): 31 s on 16 vCPUs (AMD EPYC).", "pydefect, finite-size charge corrections, 282 runs: 1 to 3 s each on 4 vCPUs (AMD EPYC), summing to 9.9 min.", "Its runs, timed or not, include those on the perfect crystal, and any on an element, but not those behind its hull of competing phases."]}}